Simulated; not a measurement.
{"formula": "Mg3Ge6Sb8", "space_group": "P4_332", "property": "core-level shift in X-ray photoemission", "of": {"line": "Mg 2p", "reference": "magnesium, in space group 194"}, "method": {"name": "r²SCAN without spin–orbit coupling, with a core electron taken out of one atom in a supercell of 68 atoms, and the valence electrons relaxed (ΔSCF). Our own script subtracts the reference crystal's result", "program": "VASP 6.6.1, with our DFT code and pydefect 0.10.1 for a charged supercell's images", "known_error": "In our tests on 31 lines of mostly covalent crystals with a gap and no oxygen or halogen, it missed the measured shifts by 0.3 eV on average, usually too high, and by about 0.9 in diamond, AlN and ZnS, while in ionic oxides most shifts were about 1 eV too high."}, "notes": ["The hole leaves the supercell charged. The screening part includes a correction of +0.13 eV for its periodic images, with the electrons' permittivity of 12.7 that our DFT code gives in r²SCAN.", "Counted from the valence band's top, as the known error's measurements of such crystals are too, a shift tells as much of that top as of the atom's charge. Counted from the Fermi level, as most spectra are, the line would lie higher by up to that top's real distance from the conduction band. The top is r²SCAN's, whose error differs between kinds of state, so a small shift between two crystals with unlike tops may be the functional's.", "If the valence band's top is mainly of the p states of Sb, spin–orbit coupling would raise it, and the shift with it, by tenths of an eV.", "The sites of Mg are numbered as the structure lists them, and a value without a site is the mean over its atoms.", "A positive shift is a higher binding energy than the reference's. The initial-state part is from the level's depth in the ground state, and the screening part is positive where the hole is screened less well than in the reference. Satellites, vibrations and surfaces are left out.", "The level's depth is from the crystal's own cell, and the screening part from two runs of the supercell with the same settings, with the hole and without. There the hole's atom is a species of its own, and the others may have softer PAW files.", "The reference was calculated at its measured structure.", "The remaining notes are on the crystal's structure and ground state.", "Without spin–orbit coupling, a narrow gap in r²SCAN+rVV10 of a compound of Sb, Te, Hg or Tl can be too wide as well as too narrow.", "With spin–orbit coupling a gap in r²SCAN+rVV10 is usually too narrow, so it needn't be nearer the real one than the gap without."], "caution": "The crystal's structure or ground state is in some doubt; see the notes after the results.", "structure": {"cell": {"a": 12.631}, "sites": [["Mg", "4a", 0.125, 0.125, 0.125], ["Mg", "8c", 0.4909, 0.4909, 0.4909], ["Ge", "24e", 0.0518, 0.3215, 0.4153], ["Sb", "8c", 0.3581, 0.3581, 0.3581], ["Sb", "24e", 0.1081, 0.1288, 0.3633]], "relaxed_in": "r²SCAN+rVV10", "starting_structure": "a calculated one from the Open Quantum Materials Database"}, "values": {"binding_energy_from_the_valence_band_top_eV": 49.63, "binding_energy_shift_eV": 0.13, "initial_state_part_eV": -0.4, "screening_part_eV": 0.53, "binding_energy_from_the_valence_band_top_by_site_eV": {"Mg1": 49.75, "Mg2": 49.57}, "binding_energy_shift_by_site_eV": {"Mg1": 0.25, "Mg2": 0.07}, "initial_state_part_by_site_eV": {"Mg1": -0.32, "Mg2": -0.43}, "screening_part_by_site_eV": {"Mg1": 0.57, "Mg2": 0.5}, "counted_from": "the valence band's top", "reference_counted_from": "the Fermi level"}, "ground_state": {"method": "r²SCAN+rVV10", "program": "our DFT code", "energy_above_hull_meV_per_atom": 56, "magnetic_order": "none"}, "notes_on_the_results": {"notes": ["The remaining notes are on the crystal's structure and ground state.", "The ground state's band edges weren't searched for again with spin–orbit coupling, so its gap with that may be too wide."]}, "run_times": {"this_property": ["Our DFT code, r²SCAN DFPT permittivity and Born charges with their ground state (68 atoms, 3×3×3 k-mesh, further k-points of its own for the field's response): 3.1 min on 16 vCPUs (AMD EPYC).", "pydefect, image-charge correction: 1 s on 4 vCPUs (AMD EPYC).", "Its runs, timed or not, include those on its reference."]}}